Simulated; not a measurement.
{"formula": "YAsOSe2", "space_group": "P4/nmm", "property": "band gap under pressure", "method": {"name": "r²SCAN+rVV10, from cells of slightly less and more volume with the shape and atoms relaxed, at 0 K", "program": "dft", "known_error": "In our tests of r²SCAN on nine mostly stiff crystals without moments, the gap's dE/d ln V was on average 1.0 eV from the measured one and its dE/dP 7 meV per GPa, though a soft crystal's error per GPa can be many times that."}, "notes": ["Its molecules, chains or layers are only weakly bound to one another, so the modulus, and any slope per GPa, is rough."], "caution": "Some of these results are doubtful; see the notes after them.", "values": {"gap_slope_with_pressure_meV_per_GPa": -17.7, "gap_slope_with_log_volume_eV": 1.07, "least_direct_gap_slope_with_log_volume_eV": 0.95, "hydrostatic_bulk_modulus_GPa": 60.5}, "structure": {"origin_choice": 2, "cell": {"a": 3.821, "c": 13.956}, "sites": [["Y", "2c", 0.25, 0.25, 0.0819], ["As", "2c", 0.25, 0.25, 0.6376], ["O", "2a", 0.75, 0.25, 0], ["Se", "2c", 0.25, 0.25, 0.3936], ["Se", "2c", 0.25, 0.25, 0.8069]], "relaxed_in": "r²SCAN+rVV10", "starting_structure": "a guess, made by putting other elements into a structure that a learned potential had relaxed, and scaling its cell"}, "ground_state": {"method": "r²SCAN+rVV10", "program": "dft", "energy_above_hull_meV_per_atom": 40, "band_gap_eV": 0.16, "magnetic_order": "none"}, "notes_on_the_results": {"notes": ["With 1% less and more volume (steps of 0.01 in ln V), and the shape and atoms relaxed, the pressure changes by +0.63 and −0.58 GPa, which is a bulk modulus of 60.5 GPa. Each 1% of volume changes a by 0.20% and c by 0.60%.", "The r²SCAN+rVV10 gap changes by −11 meV when squeezed and by +10 meV when stretched, so dE/d ln V is 1.07 eV and dE/dP is −17.7 meV per GPa.", "The least direct gap changes by −10 meV when squeezed and by +9 meV when stretched, so its dE/d ln V is 0.95 eV and its dE/dP is −15.6 meV per GPa.", "A small strain leads to a lower energy, so the structure may be unstable, and these results are for it with its symmetry kept.", "A slope of under 1 eV in the volume is within the method's error, so even its sign is unsure.", "The remaining notes are on the crystal's structure and ground state.", "In r²SCAN+rVV10, a gap as narrow as this crystal's is often half the real one, or less."]}, "run_times": {"this_property": ["r²SCAN+rVV10 relaxation in a fixed cell, 5 runs (10 atoms, 196 k-points): from 6 s (1 step) to 13 s (4 steps) on 16 vCPUs (AMD EPYC), summing to 52 s.", "r²SCAN+rVV10 single point with band energies, 3 runs (10 atoms, 128 k-points, bands at 90 k-points): 9 to 12 s each on 16 vCPUs (AMD EPYC), summing to 32 s.", "Together these used 22 vCPU-minutes."]}}